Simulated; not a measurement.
{"formula": "TlBa6I5", "space_group": "C2/m", "property": "plasma frequency and Fermi velocity", "method": {"name": "r²SCAN+rVV10", "program": "The DFT code and BoltzTraP2 26.3.1", "known_error": "In our tests on 28 metals, its plasma frequencies missed the measured ones by 13% in the median and were mostly too high, most of all in the magnets Fe and FeSn, at 1.7 and 2.6 times the measured."}, "notes": ["BoltzTraP2 interpolated the bands from 336 irreducible k-points. The sums over the Fermi surface are at 300 K, without spin–orbit coupling. The plasma frequency is Drude's, unscreened. All electrons are taken to have one mean free path λ, which isn't calculated. Correlations that make electrons heavier are left out."], "values": {"plasma_frequency_eV": 2.5, "rms_fermi_velocity_1e5_m_per_s": 5.04, "resistivity_times_mean_free_path_1e-16_ohm_m2": 40.5, "lowest_plasma_frequency_eV": 2.33, "highest_plasma_frequency_eV": 2.58, "resistivity_times_mean_free_path_along_best_axis_1e-16_ohm_m2": 37.8, "resistivity_times_mean_free_path_along_worst_axis_1e-16_ohm_m2": 46.1}, "structure": {"cell": {"a": 8.692, "b": 14.841, "c": 8.534, "beta": 109.12}, "sites": [["Tl", "2a", 0, 0, 0], ["Ba", "4i", 0.2338, 0, 0.7536], ["Ba", "8j", 0.2375, 0.1596, 0.2376], ["I", "2d", 0, 0.5, 0.5], ["I", "4g", 0, 0.3361, 0], ["I", "4h", 0, 0.1756, 0.5]], "relaxed_in": "r²SCAN+rVV10", "starting_structure": "a calculated one from the Alexandria database"}, "ground_state": {"method": "r²SCAN+rVV10", "program": "dft", "energy_above_hull_meV_per_atom": 0, "magnetic_order": "none"}, "notes_on_the_results": {"notes": ["The plasma frequency is 2.33 eV at 12° from the normal to the ab plane and 2.58 across that direction, with a root mean square of 2.50. On their own k-mesh, these sums have 0.41 states per eV and atom at the Fermi level.", "The resistivity times λ is 37.8 × 10⁻¹⁶ Ω m² along b, 38.6 at 6° from a and 46.1 at 6° from the normal to the ab plane, with a harmonic mean of 40.5."]}, "run_times": {"this_property": ["r²SCAN+rVV10 single point with band energies, 5 runs (12 atoms, 96 k-points): from 19 s (bands at 52 k-points) to 1.7 min (bands at 320 k-points) on 16 vCPUs (Intel Xeon), summing to 4.6 min.", "BoltzTraP2, band interpolation and Boltzmann transport, 3 runs (12 atoms, 6 bands): from 2 s (52 irreducible k-points) to 2 s (336 irreducible k-points) on 4 vCPUs (AMD EPYC), summing to 6 s.", "Together these used 75 vCPU-minutes."]}}